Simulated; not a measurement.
{"formula": "Ca3Al2As4", "space_group": "C2/c", "property": "lattice thermal conductivity", "of": {"temperature_K": 300}, "method": {"name": "the phonons' Boltzmann equation with three-phonon, four-phonon and isotope scattering, and wave-like tunnelling between branches, on forces from r²SCAN", "program": "The DFT code, phono3py 4.13 and FourPhonon 1.3, with our own scripts for the force constants", "known_error": "In our test of r²SCAN near 300 K on 44 crystals that are bonded in three dimensions, it lay typically 13% above single crystals' measured values and 50% above polycrystals', and one in ten was off by a factor of 2."}, "notes": ["The crystal is taken as perfectly ordered, and any mixing of its elements on one kind of site, as in a solid solution, would usually lower the conductivity, and greatly if their masses differ widely.", "The conductivity is a mean over directions, for the perfect lattice as it is at 0 K, whether or not that survives to this temperature.", "The force constants were fitted to the forces in 78 randomly displaced supercells, with Born charges found by perturbation theory with r²SCAN.", "The strongest bonds set the cubic forces' share, which says little of a loosely held atom.", "The carriers' medians are weighted by the heat that each mode carries, and that of the free path needn't be the product of the other two. These medians follow whichever modes still carry the heat, so more scattering can raise them.", "Branches are counted from the lowest at each wavevector.", "The phonons' mesh has 350 wavevectors, and a listed mode's share of the heat is that of all its equivalent wavevectors together. The modes nearest Γ also stand for the longer waves that the mesh misses, so their shares, and those of the lowest frequencies, depend on the mesh. The four-phonon rates are sampled at random, so the lifetime and share of a mode that is scattered mostly that way can be far off.", "Tunnelling between branches is in the conductivity, and is left out of the shares of the heat and of the medians.", "The grains' walls are taken to scatter every phonon. The values by axis within one grain have the bulk crystal's tunnelling.", "An element's sites are numbered in the order in which the structure lists them.", "Wavevectors q are in the reciprocal axes of the conventional cell.", "The remaining notes are on the crystal's structure and ground state.", "The gap in r²SCAN is typically 20 to 30% too narrow, by our tests."], "values": {"conductivity_W_per_m_K": 2.1, "conductivity_by_axis_W_per_m_K": {"a": 2.1, "b": 2.3, "c": 1.8}, "principal_conductivities_W_per_m_K": [1.6, 2.3, 2.3], "isotopically_pure_conductivity_W_per_m_K": 2.1, "conductivity_in_100_nm_grains_W_per_m_K": 1.6, "conductivity_by_axis_within_one_100_nm_grain_W_per_m_K": {"a": 1.5, "b": 1.8, "c": 1.5}, "frequency_below_which_heat_is_carried_in_100_nm_grains_cm-1": {"50%": 62, "90%": 177}, "percent_of_heat_by_the_lowest_three_branches_in_100_nm_grains": 57, "lattice_thermal_diffusivity_mm2_per_s": 1.3, "isochoric_heat_capacity_MJ_per_m3_K": 1.59, "heat_carriers": {"median_free_path_nm": 21, "median_speed_km_per_s": 2.7, "median_lifetime_ps": 7.0, "percent_of_heat_capacity_that_carries_half_the_heat": 0.74}, "frequency_below_which_heat_is_carried_cm-1": {"50%": 49, "90%": 161}, "percent_of_heat_by_frequency_cm-1": {"0 to 20": 8, "20 to 40": 25, "40 to 60": 28, "60 to 80": 9, "80 to 100": 4, "100 to 120": 5, "120 to 140": 6, "140 to 160": 5, "160 to 180": 3, "180 to 200": 2, "over 200": 5}, "percent_of_heat_by_branch": {"1": 20, "2": 28, "3": 20, "4": 1, "5": 1, "6": 1, "7 to 54": 30}, "modes_that_carry_the_most_heat": [{"branch": 1, "at": "q = (1/5, 0, 0)", "equivalent_wavevectors": 2, "frequency_cm-1": 16, "speed_km_per_s": 3.1, "lifetime_ps": 150, "percent_of_heat": 5.9}, {"branch": 2, "at": "q = (0, 1/5, 0)", "equivalent_wavevectors": 2, "frequency_cm-1": 22, "speed_km_per_s": 3.3, "lifetime_ps": 60, "percent_of_heat": 3.8}, {"branch": 3, "at": "q = (0, 1/5, 0)", "equivalent_wavevectors": 2, "frequency_cm-1": 39, "speed_km_per_s": 5.7, "lifetime_ps": 15, "percent_of_heat": 2.8}, {"branch": 2, "at": "q = (0, 0, 1/7)", "equivalent_wavevectors": 2, "frequency_cm-1": 21, "speed_km_per_s": 3.1, "lifetime_ps": 42, "percent_of_heat": 2.6}, {"branch": 3, "at": "q = (1/5, 1/5, 0)", "equivalent_wavevectors": 4, "frequency_cm-1": 46, "speed_km_per_s": 5.3, "lifetime_ps": 9.1, "percent_of_heat": 2.4}, {"branch": 3, "at": "q = (1/5, 1/5, −1/7)", "equivalent_wavevectors": 4, "frequency_cm-1": 58, "speed_km_per_s": 4.9, "lifetime_ps": 11, "percent_of_heat": 2.3}, {"branch": 2, "at": "q = (1/5, 0, 0)", "equivalent_wavevectors": 2, "frequency_cm-1": 16, "speed_km_per_s": 3.2, "lifetime_ps": 51, "percent_of_heat": 2.1}, {"branch": 3, "at": "q = (0, 1/5, 1/7)", "equivalent_wavevectors": 4, "frequency_cm-1": 49, "speed_km_per_s": 4.9, "lifetime_ps": 8.1, "percent_of_heat": 2.0}], "heat_capacity_weighted_anharmonic_linewidth_percent_of_frequency": 1.8, "cubic_forces_at_classical_thermal_displacements_percent_of_harmonic": 18, "four_phonon_percent_of_heat_carrying_phonons_scattering": 20, "tunnelling_percent_of_conductivity": 12}, "structure": {"cell": {"a": 12.982, "b": 10.108, "c": 6.636, "beta": 90.79}, "sites": [["Ca", "4e", 0, 0.0988, 0.25], ["Ca", "8f", 0.1214, 0.372, 0.9758], ["Al", "8f", 0.2038, 0.1241, 0.5891], ["As", "8f", 0.1115, 0.3294, 0.4763], ["As", "8f", 0.1544, 0.088, 0.9381]], "relaxed_in": "r²SCAN", "starting_structure": "a calculated one from the Materials Project"}, "ground_state": {"method": "r²SCAN", "program": "dft", "energy_above_hull_meV_per_atom": 0, "magnetic_order": "none"}, "notes_on_the_results": {"notes": ["The direction of the lowest principal value lies 32° from the normal to a and b.", "The conductivity would be 34% higher without four-phonon scattering, and unchanged in the relaxation-time approximation.", "Our own correction for the longest sound waves, which phono3py's mesh samples poorly, gives 12% of the conductivity.", "Tunnelling isn't calculated again for the mean values without four-phonon scattering, with one isotope of each element and in grains, but is held at 0.25 W/(m K).", "By the fitted force constants, the lowest optical mode at Γ is 72 cm⁻¹, moving the atoms mostly along c, with 95% of its kinetic energy on Ca (92% on Ca2); and the lowest mode of the waves that double the cell, at q = (1/2, 1/2, 0), is 50 cm⁻¹, moving the atoms mostly along c, with 71% of its kinetic energy on As (38% on As2 and 34% on As1), 18% on Ca (10% on Ca1) and 11% on Al.", "A separate calculation of its harmonic spectrum, by frozen waves, found no imaginary mode at its own wavevectors."]}, "run_times": {"this_property": ["Drawing of randomly displaced supercells: 2 s on 4 vCPUs (AMD EPYC).", "r²SCAN single point, 82 runs: from 12 s (54 atoms, 6 k-points) to 86 s (90 atoms, 12 k-points) on 16 vCPUs (AMD EPYC), summing to 35 min.", "r²SCAN DFPT permittivity and Born charges with their ground state (18 atoms, 54 k-points, further k-points of its own for the field's response): 91 s on 16 vCPUs (AMD EPYC).", "phono3py and FourPhonon, phonon Boltzmann transport with three-phonon scattering and randomly sampled four-phonon processes, after a fit of force constants to given forces (18 atoms, 350 three-phonon q-points): 4.6 min on 16 vCPUs (AMD EPYC).", "Together these used 11 vCPU-hours."]}}